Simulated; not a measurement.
{"molecule": "SiH2MeCl", "what": "The cross section and rate for the ionisation of chloro(methyl)silane by electrons, with its polarisability, in the gas", "formula": "CH5ClSi", "ligands": {"Me": "methyl"}, "about": "Each species is calculated as one molecule in vacuum, in its lowest form found. Molecules are chosen to fill series, and some have never been made.", "series": ["The ions of SiH2ClX, in the gas", "The ions of SiHₙMeCl, in the gas"], "method": {"structure": "The lowest form found of the neutral, a singlet, from starts that the learned potential OrbMol-v2 proposed. It was relaxed in ωB97X-D3(BJ), in PySCF.", "cross_section": "The binary-encounter-Bethe (BEB) model of Kim and Rudd (Phys. Rev. A 50, 3954), a formula with no fitted constant, on the binding and kinetic energies of Hartree–Fock orbitals from PySCF 2.15.1. Those are in def2-TZVP. The level with the largest share (96%) of the orbital that ωB97X-D3(BJ)'s ion lacks is moved to ωB97M-V's vertical ionisation energy, as is any that lies above that, and the others keep Hartree–Fock's energies, which are often too deep. The rates depend strongly on those levels, so they're rougher than the peak. It's the total over all the ions that a collision gives, but leaves out excitation followed by autoionisation. Orbitals of like energies are listed together. Atoms beyond Ne have that basis uncontracted, and SBKJC core potentials, after Huo and Kim (Chem. Phys. Lett. 319, 576). Ionisation from those cores is left out.", "on_G₀W₀'s_levels": "The same sum, on ωB97X-D3(BJ)'s orbitals in that basis, with their binding energies from PySCF's G₀W₀ (density-fitted, by analytic continuation), and with no level moved. Each estimates a band of the photoelectron spectrum, without spin–orbit coupling, though beyond about 20 eV a real band often breaks up into satellites. Levels that DFT puts deeper than 40 eV only keep DFT's energies, and are marked so. A level's make-up is Löwdin's, in the free atoms' orbitals.", "dipole_and_polarisability": "ωB97M-V without its VV10 term, in PySCF, with all electrons in x2c-TZVPPall and diffuse functions. The polarisability is the electronic part alone, from the dipole in small static fields."}, "checks_against_measurements": ["On 13 measured peak cross sections of main-group molecules (etchants, CO2 and halides of Si, Ga, Ge and Sn), BEB on Hartree–Fock's levels is off by a mean of 1.54 Å² (20.6%), and it misses the limits that were set beforehand (20% in values, 50% in their differences, and 85% of those with the right sign). Its mean signed error is -9.8%, and its largest is 3.71 Å². Its differences between related molecules are 38% off, and 10 of the 11 that are clearly not zero have the right sign. On those 13, BEB on G₀W₀'s levels is off by 22.7%, and misses the limits too. On 7 more (alcohols, oxides of nitrogen and C2H2), which are too few to judge, the two are off by 12.5% and 20.6%, or 16.1% and 19.5% with a rough value for SiMe4.", "The rates, and the cross sections away from the peak, aren't checked.", "On 240 measured photoelectron bands up to 20 eV, of 50 small closed-shell molecules with no metal (matched in order), G₀W₀ is off by a mean of 0.24 eV (1.6%) and at most 1.0 eV, which passes the limit of 3% that was set beforehand. On 58 measured first bands of closed shells, many with heavy atoms, G₀W₀ is off by a mean of 0.15 eV (1.3%) and at most 0.5 eV, which passes the limit of 3% that was set beforehand. Radicals' aren't checked.", "On 16 measured polarisabilities (of hydrides, halides, three metallocenes and OsO4), ωB97M-V is off by a mean of 0.31 Å³ (3.6%), which passes the limit of 6% that was set beforehand, as do its trends. It had no case like this one, so this counts as unchecked."], "vertical_ionisation_energy_eV": {"ωB97M-V": 11.15, "PBE0-D3(BJ)": 10.9, "r²SCAN-D4": 10.75, "B2GP-PLYP-D3(BJ)": 11.17, "CCSD(T)": 11.31}, "Hartree–Fock_orbitals_[binding_eV,kinetic_eV,electrons]": [[12.0, 25.3, 2, "moved to the ionisation energy"], [12.1, 21.7, 2], [13.6, 22.6, 2], [13.9, 18.8, 2], [14.0, 22.7, 2], [15.8, 23.3, 4], [19.1, 14.0, 2], [26.1, 31.3, 2], [29.7, 13.9, 2], [305.3, 435.8, 2]], "BEB_cross_section_Å²": {"12 eV": 0.097, "15 eV": 1.01, "20 eV": 3.4, "30 eV": 6.76, "50 eV": 9.33, "70 eV": 9.73, "100 eV": 9.3, "200 eV": 7.14, "500 eV": 4.07, "1000 eV": 2.43}, "its_peak": {"eV": 69, "Å²": 9.74}, "BEB_rate_coefficient_for_Maxwellian_electrons_m³_per_s": {"kT = 2 eV": {"value": 1.4e-16, "with_the_methods'_highest_and_lowest_ionisation_energies": [1.3e-16, 1.6e-16]}, "kT = 3 eV": {"value": 1.5e-15, "with_the_methods'_highest_and_lowest_ionisation_energies": [1.4e-15, 1.6e-15]}, "kT = 5 eV": {"value": 1.1e-14, "with_the_methods'_highest_and_lowest_ionisation_energies": [1.1e-14, 1.2e-14]}, "kT = 10 eV": {"value": 6.6e-14, "with_the_methods'_highest_and_lowest_ionisation_energies": [6.5e-14, 6.7e-14]}}, "on_G₀W₀'s_levels": {"G₀W₀_levels_[binding_eV,kinetic_eV,electrons,make-up]": [[11.4, 25.7, 2, "60% Cl 3p, 22% C 2p"], [11.6, 21.9, 2, "65% Cl 3p, 28% H 1s"], [13.0, 22.5, 2, "35% Cl 3p, 31% C 2p"], [13.3, 19.2, 2, "36% H 1s, 29% Cl 3p"], [13.4, 23.2, 2, "58% Cl 3p"], [15.0, 23.3, 4, "50% C 2p, 32% H 1s"], [17.8, 14.4, 2, "33% Si 3s, 29% H 1s"], [23.2, 31.7, 2, "50% C 2s, 35% H 1s"], [25.2, 13.9, 2, "80% Cl 3s"], [279.4, 435.5, 2, "99% C 1s", "DFT's"]], "BEB_cross_section_Å²": {"12 eV": 0.103, "15 eV": 1.22, "20 eV": 3.9, "30 eV": 7.53, "50 eV": 10.2, "70 eV": 10.5, "100 eV": 10.0, "200 eV": 7.62, "500 eV": 4.32, "1000 eV": 2.58}, "its_peak": {"eV": 67, "Å²": 10.5}, "BEB_rate_coefficient_for_Maxwellian_electrons_m³_per_s": {"kT = 2 eV": 1.6e-16, "kT = 3 eV": 1.7e-15, "kT = 5 eV": 1.3e-14, "kT = 10 eV": 7.3e-14}, "agreement": "Its first level, at 11.45 eV, is 2% above ωB97M-V's vertical ionisation energy without its spin–orbit shift. Its peak is 8% above that on Hartree–Fock's levels, and its rate at kT = 3 eV is 16% above theirs."}, "in_ωB97M-V": {"dipole_moment_D": 1.84, "mean_polarisability_Å³": 8.07}, "atoms_in_ωB97X-D3(BJ)_Å": "Si 0.000 0.000 0.000; H -0.638 -1.085 0.778; H -0.281 1.302 0.644; C 1.825 -0.284 -0.199; H 2.316 -0.303 0.778; H 2.013 -1.237 -0.698; H 2.274 0.513 -0.796; Cl -0.887 0.027 -1.861", "run_times": ["ωB97X-D3(BJ) relaxations of a neutral species, with its vibrations, and its single points in four functionals and with spin–orbit coupling, and its ions at that structure, its Hartree–Fock orbitals and its dipole in small fields, in PySCF (8 atoms): 174 s on 4 vCPUs (Intel Xeon).", "ωB97X-D3(BJ) single points of a neutral and its cation, with the neutral's Hartree–Fock orbitals and G0W0 levels, in PySCF (8 atoms): 41 s on 4 vCPUs (AMD EPYC)."]}